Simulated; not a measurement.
{"material": "amorphous Ga₄₁In₃₁Ge₁₅Sn₁₃ oxide", "nominal_atomic_percent": {"Ga": 15.53, "Ge": 5.68, "In": 11.74, "O": 62.12, "Sn": 4.92}, "how_its_cells_were_made": "The learned potential PET-MAD-S 1.6 cooled 6 melts of about 102 atoms (starting temperature 3200 to 3700 K) at 70 to 82 K/ps, with its pressure corrected to DFT's, to 45% of their starting temperature, and then to 300 K in a few ps. VASP, in r²SCAN+rVV10 without spin, then relaxed each glass's atoms and volume at 0 K. Springs kept the hot anions from pairing. So fast a quench leaves more disorder than a real glass has, and the composition may really crystallise or unmix.", "cell": "Number 6 of 6. One cell's values scatter about the glass's.", "atoms_in_the_cell": {"Ga": 16, "Ge": 6, "In": 12, "O": 64, "Sn": 5}, "structure": {"method": "A learned potential's quench, last relaxed in r²SCAN+rVV10 by our DFT code.", "cubic_cell_side_angstrom": 10.694, "positions_angstrom": {"Ga": [[5.22, 4.44, 3.94], [4.33, 1.37, 2.72], [2.44, 2.43, 0.11], [8.4, 9.24, 10.24], [0.95, 7.79, 4.49], [7.01, 6.64, 5.43], [7.28, 0.58, 7.91], [5.57, 8.23, 0.42], [5.8, 5.13, 1.24], [9.3, 1.97, 5.72], [1.19, 2.09, 2.78], [2.3, 0.21, 4.88], [10.53, 9.51, 1.61], [9.07, 5.01, 6.89], [8.13, 7.17, 2.08], [3.98, 5.45, 6.52]], "Ge": [[9.47, 10.01, 4.35], [10.04, 6.1, 9.75], [2.94, 6.0, 3.2], [5.48, 0.43, 10.38], [5.29, 1.51, 5.53], [10.4, 1.45, 0.46]], "In": [[7.38, 1.5, 2.54], [0.25, 4.92, 1.67], [4.88, 8.6, 7.57], [9.25, 8.32, 7.29], [8.62, 4.23, 3.54], [1.77, 8.0, 7.22], [1.35, 4.09, 5.04], [6.85, 6.06, 8.9], [10.68, 0.51, 8.38], [5.11, 3.52, 9.11], [2.15, 9.35, 9.94], [0.99, 3.62, 8.12]], "O": [[5.66, 5.35, 5.48], [6.63, 4.03, 2.62], [1.92, 1.98, 4.49], [1.61, 9.34, 5.45], [0.68, 6.42, 0.11], [3.33, 4.82, 4.5], [6.71, 9.82, 0.18], [5.74, 0.48, 3.89], [5.74, 7.78, 9.27], [5.39, 8.89, 2.39], [6.76, 0.89, 6.18], [2.95, 2.3, 1.89], [8.43, 5.34, 5.22], [3.91, 0.36, 5.89], [8.5, 9.26, 5.56], [10.48, 5.47, 8.16], [5.0, 5.27, 8.09], [1.14, 6.01, 3.93], [6.74, 6.77, 0.9], [4.39, 4.77, 0.08], [0.34, 9.17, 8.39], [10.36, 0.67, 4.93], [3.03, 9.73, 8.07], [2.2, 3.99, 9.75], [4.08, 10.02, 0.23], [7.96, 4.21, 8.15], [1.54, 9.0, 1.18], [8.84, 7.34, 9.44], [8.13, 9.7, 8.46], [2.3, 5.28, 1.71], [6.85, 1.72, 9.43], [2.31, 4.6, 6.83], [9.42, 4.73, 10.66], [0.08, 0.67, 2.11], [5.41, 10.63, 8.51], [3.12, 10.66, 3.17], [3.59, 7.27, 6.54], [0.08, 7.33, 6.14], [7.37, 7.48, 3.74], [8.14, 10.29, 3.17], [3.83, 7.49, 0.76], [9.25, 5.81, 2.42], [9.03, 8.47, 1.17], [1.42, 0.86, 10.28], [10.29, 3.52, 6.31], [0.71, 2.88, 1.02], [8.16, 2.39, 4.31], [8.71, 2.16, 0.99], [2.48, 7.35, 9.13], [1.65, 1.62, 7.59], [10.48, 8.86, 3.43], [4.72, 5.78, 2.71], [7.85, 6.74, 7.13], [4.81, 2.62, 4.2], [4.71, 2.47, 7.1], [5.63, 1.38, 1.3], [9.82, 10.48, 10.58], [9.01, 1.24, 7.36], [5.97, 8.36, 5.76], [6.72, 4.35, 10.36], [4.04, 1.79, 9.76], [0.06, 3.57, 3.39], [2.8, 7.76, 3.52], [10.11, 2.32, 9.47]], "Sn": [[6.48, 9.29, 4.06], [3.56, 0.97, 7.85], [8.29, 3.19, 9.9], [3.4, 9.01, 2.08], [2.79, 5.94, 10.5]]}}, "density": {"method": "The volume that VASP's r²SCAN+rVV10 gave after the learned potential's quench.", "known_error": "It was 4% from the measured density (root mean square) in 45 oxide glasses and dense films.", "g_per_cm3": 6.17}, "thermal_conductivity": {"method": "Calculated by the harmonic theory of Allen and Feldman, in r²SCAN+rVV10 without spin, by our plane-wave PAW DFT code. That relaxed the cell's atoms again at its volume, to 0.003 eV/Å, and found its force constants by perturbation theory, at 500 eV and Γ. They were interpolated to 4×4×4 wavevectors, with the long-ranged forces of the Born charges. A mode's diffusivity sums its couplings to the others by the heat flux, and we gave that sum's delta function a Gaussian's standard deviation of 1.1 meV, which is four spacings of the lower half of the modes. The modes have Bose–Einstein statistics, and the structure is frozen at every temperature. Anharmonicity, the long free paths of sound waves, any electrons' heat and a film's interfaces are left out.", "known_error": "It usually reads low, and it failed its check on films. For about 55 bulk oxide glasses at room temperature, it gave a median 0.8 of the measured value, and 0.65 to 1.1 for eight in ten. About a quarter of those were measured as diffusivities, which we multiplied by our own heat capacities. For 19 oxide and nitride films the median was 0.8 too, but that range was 0.5 to 1.6, and it predicted the changes between one laboratory's films no better than assuming none. In–Zn and In–Ga–Zn oxides read 0.45 to 0.75, and no oxide of Hf or Zr could be checked. Other temperatures are nearly unchecked, and the cold values can be much lower still, as Si₃N₄'s was at 100 K.", "at_300_k_w_per_m_k": 0.865, "along_x_y_and_z_at_300_k_w_per_m_k": [0.836, 0.827, 0.932], "by_temperature_w_per_m_k": {"100 K": 0.451, "150 K": 0.615, "200 K": 0.729, "250 K": 0.809, "300 K": 0.865, "400 K": 0.934, "500 K": 0.972, "600 K": 0.994}}, "dielectric_response": {"method": "Perturbation theory in r²SCAN+rVV10 by our DFT code, on a shifted 2×2×2 mesh, with the ions' part from the harmonic modes at Γ. One soft mode can dominate that part in a cell.", "known_error": "These weren't themselves checked against measurements. In 356 oxide cells both constants were a median 2% above those of a method in VASP, whose static constant erred by about 25% against measured oxides. That one was 1.6 to 1.8 times too high for five of nine films with much La or Zr, and only 0.4 to 0.6 of the four highest measured constants, those of Nb₂O₅, SrTa₂O₆, LaLuO₃ and a bismuth borate.", "electronic_dielectric_constant": 4.04, "static_dielectric_constant": 13.7, "mean_born_charges_e": {"Ga": 3.11, "Ge": 3.63, "In": 3.33, "O": -2.06, "Sn": 4.11}}, "run_times": ["r²SCAN+rVV10 relaxation, perturbation theory with a field and Allen–Feldman sums in our DFT code (103 atoms): 636 s on 16 vCPUs (AMD EPYC)."]}